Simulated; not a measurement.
{"formula": "Ba3Pt4Bi4", "space_group": "P-1", "property": "relaxed structure and formation energy", "method": {"name": "r²SCAN+rVV10", "program": "dft"}, "notes": ["The values with spin–orbit coupling rest on a further run, with no atom moved. All the others leave it out. In our tests on four compounds of Pb, formation energies lay 0.12 eV per atom below measured enthalpies on average without the coupling, and 0.03 below with it.", "The hull is built from a list of measured and predicted phases of these elements, in the same method. Most of those were relaxed by a learned potential and then loosely by DFT, which in a few left the potential's cell as it was.", "In our tests the cohesive energies of 22 transition metals missed by 0.4 eV per atom on average, and a compound carries its elements' errors in proportion.", "Without spin–orbit coupling, which lowers free atoms of Tl, Pb, Bi and Po, the cohesive energy is too high.", "The states at the Fermi level are averaged over about 0.1 eV.", "A label such as Ba1 counts that element's sites, in the structure's order.", "The formation energy is relative to bcc Ba, fcc Pt and rhombohedral Bi."], "values": {"formation_energy_eV_per_atom": -0.759, "energy_above_hull_meV_per_atom": 31, "cohesive_energy_eV_per_atom": 4.52, "band_gap_eV": 0.0, "states_at_fermi_level_per_eV_per_atom": 0.51, "unenhanced_sommerfeld_coefficient_mJ_per_K2_per_mol_of_atoms": 1.21, "density_g_per_cm3": 10.61, "volume_Å3_per_atom": 28.87, "magnetic_order": "none", "formation_energy_with_spin_orbit_eV_per_atom": -0.691, "band_gap_with_spin_orbit_eV": 0.0, "states_at_fermi_level_with_spin_orbit_per_eV_per_atom": 0.54, "dimensions_of_bonding": 3, "is_polar": false, "nearest_neighbours_Å": {"Pt–Bi": 2.7, "Ba–Pt": 3.21}, "neighbours": {"Ba1": "4 Pt (2 at 3.63 and 2 at 3.65 Å) and 8 Bi at 3.71 to 3.81 Å", "Ba2": "8 Pt at 3.21 to 3.91 Å and 7 Bi at 3.50 to 3.96 Å", "Pt1": "4 Bi (1 at 2.76, 2 at 2.78 and 1 at 2.83 Å), 2 Pt at 2.92 and 2.98 Å and 4 Ba (1 at 3.21 and 3 at 3.66 to 3.91 Å)", "Pt2": "3 Bi (1 at 2.70, 1 at 2.72 and 1 at 2.75 Å) and 6 Ba at 3.51 to 3.89 Å", "Bi1": "5 Pt at 2.75 to 2.83 Å and 5 Ba at 3.56 to 3.96 Å", "Bi2": "2 Pt at 2.70 and 2.72 Å (128° apart), 1 Bi at 3.09 Å and 6 Ba at 3.50 to 3.81 Å"}, "lowest_mixture_of_other_formulas": [{"formula": "BaPt2Bi2", "space_group": "P2_1/m", "share_of_atoms": 0.727, "formation_energy_eV_per_atom": -0.691, "structure_is_by_analogy": true}, {"formula": "Ba5Bi4", "space_group": "Cmce", "share_of_atoms": 0.164, "formation_energy_eV_per_atom": -1.187, "structure_is_by_analogy": true}, {"formula": "BaPt2", "space_group": "Fd-3m", "share_of_atoms": 0.109, "formation_energy_eV_per_atom": -0.863, "structure_is_from": "the Materials Project"}], "energy_above_that_mixture_meV_per_atom": 31}, "structure": {"cell": {"a": 4.827, "b": 4.876, "c": 13.803, "alpha": 82.89, "beta": 80.17, "gamma": 89.9}, "sites": [["Ba", "1a", 0, 0, 0], ["Ba", "2i", 0.1552, 0.6525, 0.697], ["Pt", "2i", 0.2437, 0.3248, 0.5068], ["Pt", "2i", 0.405, 0.9301, 0.2016], ["Bi", "2i", 0.2987, 0.8518, 0.4056], ["Bi", "2i", 0.431, 0.4628, 0.1143]], "relaxed_in": "r²SCAN+rVV10", "before_relaxation": {"source": "a calculated one from the Alexandria database", "space_group": "P-1", "cell": {"a": 4.924, "b": 4.952, "c": 13.956, "alpha": 82.83, "beta": 80.19, "gamma": 89.78}, "sites": [["Ba", "1a", 0, 0, 0], ["Ba", "2i", 0.1576, 0.6542, 0.6965], ["Pt", "2i", 0.2412, 0.3222, 0.5058], ["Pt", "2i", 0.408, 0.9331, 0.2013], ["Bi", "2i", 0.3001, 0.8492, 0.4065], ["Bi", "2i", 0.4251, 0.4652, 0.1148]]}}, "notes_on_the_results": {"notes": ["DFT reaches this structure both by itself and after a learned potential has taken the relaxation's first steps. No distortion of lower symmetry was looked for, except any that an order of spins or orbitals brings, so the crystal may be unstable against one.", "Another structure of this formula, one from Alexandria in space group Immm, lies 6 meV per atom above the crystal.", "No lower state came from starting with parallel or opposed spins."], "on_the_method": {"known_error": "On compounds with a large volume per atom in our tests, it missed measured formation enthalpies by 0.06 eV per atom and volumes by 1.7% on average. Its competing phases and elements may have used any of our builds. Put on one zero, their energies agreed within 0.13 meV per atom in nine of ten, but about one magnetic run in fifty ended in another state."}}, "run_times": {"relaxation_and_ground_state": ["The learned potential PET-MAD, first guess at the structure, which DFT may not use (11 atoms): 10 s on 4 vCPUs (AMD EPYC).", "r²SCAN+rVV10 single point, 12 runs: from 7 s (11 atoms, 36 k-points, spin-polarised) to 59 s (22 atoms, 60 k-points, spin-polarised, light settings) on 16 vCPUs, summing to 4.0 min.", "r²SCAN+rVV10 relaxation, 3 runs (11 atoms): from 21 s (50 k-points, 6 steps) to 49 s (144 k-points, 10 steps) on 16 vCPUs, summing to 1.7 min.", "r²SCAN+rVV10 single point with band energies (11 atoms, 168 k-points, bands at 392 k-points): 33 s on 16 vCPUs (Intel Xeon).", "r²SCAN+rVV10 single point with density of states (11 atoms, 60 k-points, 480-point k-mesh for the density of states): 21 s on 16 vCPUs (Intel Xeon).", "r²SCAN+rVV10+SOC single point with density of states (11 atoms, 60 k-points, 480-point k-mesh for the density of states): 80 s on 16 vCPUs (Intel Xeon).", "Together these used 2.1 vCPU-hours."]}}